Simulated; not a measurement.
{"formula": "Rb2MgF4", "space_group": "I4/mmm", "property": "infrared spectrum", "method": {"name": "r²SCAN, from the harmonic vibrations at Γ and the Born charges", "program": "dft", "known_error": "In our tests of r²SCAN on 200 measured infrared and Raman lines of 41 crystals, half of the frequencies were within 1.6% and nine in ten within 7%, soft ones worst, but no intensity was compared with a measurement."}, "notes": ["By symmetry, the optical modes are 2A1g + 2Eg, seen in Raman spectra alone; 3A2u + 4Eu, seen in infrared spectra alone; and B2u, seen in neither.", "Only a few kinds of bond are examined in naming a mode's motion, so it may also stretch others.", "The lines are at their harmonic, transverse frequencies. Stability away from Γ wasn't calculated. Intensities are areas, averaged over directions and for a mole of the formula as it's written. A relative one has the largest as 100, and is null where symmetry forbids the line. Brackets give the direction of the field that is absorbed. Only the main shares of the kinetic energy are given.", "The remaining notes are on the crystal's structure and ground state.", "The gap of a halide in r²SCAN is typically 25 to 35% too narrow, by our tests."], "values": {"infrared_active_lines": 7, "strongest_line_cm-1": 284, "its_intensity_km_per_mol": 406, "total_intensity_km_per_mol": 1353, "highest_polar_longitudinal_frequency_cm-1": 510, "lines": [{"frequency_cm-1": 83, "symmetry": "Eg", "relative_intensity": null, "raman_active": true, "kinetic_energy": "Rb 96%"}, {"frequency_cm-1": 122, "symmetry": "A1g", "relative_intensity": null, "raman_active": true, "kinetic_energy": "Rb 100%"}, {"frequency_cm-1": 140, "symmetry": "Eu (⊥ c)", "relative_intensity": 45, "raman_active": false, "kinetic_energy": "F 48%, Rb 37%, Mg 15%"}, {"frequency_cm-1": 145, "symmetry": "A2u (∥ c)", "relative_intensity": 26, "raman_active": false, "kinetic_energy": "F 51%, Rb 37%"}, {"frequency_cm-1": 192, "symmetry": "Eu (⊥ c)", "relative_intensity": 10, "raman_active": false, "kinetic_energy": "F 98%"}, {"frequency_cm-1": 196, "symmetry": "Eg", "relative_intensity": null, "raman_active": true, "kinetic_energy": "F 96%"}, {"frequency_cm-1": 216, "symmetry": "B2u", "relative_intensity": null, "raman_active": false, "kinetic_energy": "F 100%"}, {"frequency_cm-1": 284, "symmetry": "Eu (⊥ c)", "relative_intensity": 100, "raman_active": false, "kinetic_energy": "F 53%, Mg 47%"}, {"frequency_cm-1": 327, "symmetry": "A2u (∥ c)", "relative_intensity": 1, "raman_active": false, "kinetic_energy": "F 96%"}, {"frequency_cm-1": 333, "symmetry": "A1g", "relative_intensity": null, "raman_active": true, "kinetic_energy": "F 100%", "motion": "stretches Mg–F"}, {"frequency_cm-1": 416, "symmetry": "Eu (⊥ c)", "relative_intensity": 72, "raman_active": false, "kinetic_energy": "F 72%, Mg 28%", "motion": "stretches Mg–F"}, {"frequency_cm-1": 428, "symmetry": "A2u (∥ c)", "relative_intensity": 79, "raman_active": false, "kinetic_energy": "Mg 75%, F 25%", "motion": "stretches Mg–F"}]}, "structure": {"cell": {"a": 4.052, "c": 13.791}, "sites": [["Rb", "4e", 0, 0, 0.3513], ["Mg", "2a", 0, 0, 0], ["F", "4c", 0, 0.5, 0], ["F", "4e", 0, 0, 0.1446]], "relaxed_in": "r²SCAN", "starting_structure": "a calculated one from the Materials Project"}, "ground_state": {"method": "r²SCAN", "program": "dft", "energy_above_hull_meV_per_atom": 0, "magnetic_order": "none"}, "notes_on_the_results": {"notes": ["The Born charges, as means over directions and each element's atoms, are 1.22 for Rb, 2.00 for Mg and −1.11 for F."]}, "run_times": {"this_property": ["r²SCAN DFPT Γ-point phonons, permittivity and Born charges with their ground state (7 atoms, 72 k-points, further k-points of its own for the field's response): 18 s on 4 vCPUs (AMD EPYC)."]}}